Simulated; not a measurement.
{"formula": "K3Tm3US8", "space_group": "R-3m", "property": "magnetic ground state among collinear orders", "method": {"name": "r²SCAN+rVV10", "program": "Our DFT code, and our DFT code for spin–orbit coupling", "known_error": "On compounds of Ce, Yb and the actinides in our tests, it told rightly whether a magnet has a net moment or is an antiferromagnet in 29 of 41, and gave moments to 30 of 43 that have no magnetic order. Its competing phases and elements may have used any of our builds. Put on one zero, their energies agreed within 0.13 meV per atom in nine of ten, but about one magnetic run in fifty ended in another state."}, "notes": ["The moments are spins alone, and a site's is that within a sphere whose radius is about 0.4 of its atom's shortest bond.", "The values with spin–orbit coupling rest on a further run, with no atom moved and the spins started along c. All the others leave it out. A small change in an actinide's spin doesn't show that the coupling matters little.", "Tm is calculated as trivalent, with its 4f electrons held in the core, so their moment and levels are left out. Its PAW file is pslibrary's, regenerated with an added f projector that was set by agreement with VASP.", "Tm's empty 4f level may really lie below the conduction band, and narrow the gap.", "A partly filled 5f shell has several states in r²SCAN, and a calculation can end in one that is up to 0.1 eV per atom above the lowest, with another gap and another ranking of the magnetic orders.", "The moments on uranium are the spins alone, without the orbital moment, which opposes the spin and is usually as large or larger. The real moments on uranium, and their order, may be quite different, or they may vanish.", "The fillings of the 5f orbitals in these states weren't compared, so some of the difference between them may not be a coupling of the spins.", "r²SCAN puts the filled 5f levels of uranium too high and the empty ones too low, so the real gap may be much wider than r²SCAN's."], "caution": "Some of these results are doubtful; see the notes after them.", "structure": {"cell": {"a": 7.913, "c": 22}, "sites": [["K", "9d", 0.5, 0, 0.5], ["Tm", "9e", 0.5, 0, 0], ["U", "3a", 0, 0, 0], ["S", "6c", 0, 0, 0.2668], ["S", "18h", 0.1674, 0.8326, 0.0662]], "relaxed_in": "r²SCAN+rVV10", "starting_structure": "a calculated one from the Alexandria database"}, "values": {"magnetic_order_without_4f_moments": "antiferromagnetic", "kind_of_order_is_decided_in_this_method": true, "net_moment_without_4f_moments_μB_per_formula_unit": 0.0, "site_moments_without_4f_moments_μB": {"U": [1.9, -1.9]}, "with_spin_orbit": {"sizes_of_spin_moments_without_4f_moments_μB": {"U": 1.77}}, "without_it_on_the_same_k_points": {"sizes_of_spin_moments_without_4f_moments_μB": {"U": 1.9}}, "list_of_orders_from_another_structure_or_filling": [{"order": "the ground state's order (spins opposed in half of the U–U pairs at 7.90 Å and none at 8.63 Å)", "energy_meV_per_magnetic_atom": -83}, {"order": "spins opposed in all of the U–U pairs at 7.90 Å and none at 8.63 Å", "energy_meV_per_magnetic_atom": -24}, {"order": "spins opposed in none of the U–U pairs at 7.90 Å and all at 8.63 Å", "energy_meV_per_magnetic_atom": 0.0}, {"order": "parallel spins", "energy_meV_per_magnetic_atom": 0}]}, "ground_state": {"method": "r²SCAN+rVV10", "program": "Our DFT code, and our DFT code for spin–orbit coupling", "energy_above_hull_meV_per_atom": 16}, "notes_on_the_results": {"notes": ["The earlier builds can't add it with PAW files that hold 4f electrons in the core. The runs started from the ground state's moments, but not from its filling of the f orbitals, and may have ended in another. The two runs' gaps are 0.89 eV with the coupling and 0.99 eV without it, and the gap that is given adds that change to the ground state's own. The run with the coupling was started afresh, and also from the state without it. The starts ended within 0.1 meV per atom of each other, and the first is given. The spins' common axis was held where it started, and another may be lower in energy.", "By their coarse meshes of k-points, the list's energies can be several meV off.", "The runs in the list of orders had another structure, spin state or filling of the orbitals than the ground state, so their energies don't measure the coupling of its spins.", "Spins are opposed in 2/3 of the U–U pairs at 7.91 Å and in 1/3 at 8.64 Å. The spins form alternating (101) layers, 6.5 Å apart. With its spins parallel, the net moment is 2.00 μB per formula unit, which counts the spin outside the spheres too.", "This is the lowest state found from 12 collinear starts. The list's distances and energies, per U, are from rougher runs with fewer k-points, on one structure close to the final one. With the two compared states relaxed and with the full k-points, this state lies 25 meV per U below parallel spins. The list leaves out further states, from +35 up.", "Parallel spins gain 108 meV per U on leaving the crystal's symmetry, under which the electrons share a degenerate level's orbitals equally. That comes from filling some of those orbitals rather than others, together with the distortion, and mostly from the filling if the atoms hardly move. The comparison of the orders allows for it.", "Spin–orbit coupling, which the search of orders leaves out, splits an f shell's levels by itself, so the real crystal may gain nothing by distorting.", "A distortion to a lower symmetry strains the crystal by up to 0.2%, which is averaged out in the structure that is given."]}}